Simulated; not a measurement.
{"formula": "CeRh3B2", "space_group": "P6/mmm", "property": "orbital make-up of the electronic states", "method": {"name": "r²SCAN, with Löwdin's projections of the states", "program": "our DFT code", "known_error": "In our tests on 61 crystals, our DFT code and VASP agreed within 0.05 eV on a centre and 1 point on a share nine times in ten, but another choice of orbitals often changes a share by 10 to 60% of itself, and typically moves a centre by 0.1 eV, or by 0.3 for an early metal's d and 0.7 for a metal's p."}, "notes": ["Our DFT code projects the states on free atoms' orbitals, made orthogonal by Löwdin's method, and our own script averages over energy, so counts and shares are approximate.", "A shell's centre is the mean energy of the middle 80% of its filled states, over all its element's atoms, and its marks are the means around their 10% and 90% points. Its count includes its share of the bonds, so a formally empty shell has one too.", "Energies are from the Fermi level, and states are counted down to −12 eV, or −17 for Ce 5d and B 2p. A shell may have gaps between its marks, so its centre is a mean and needn't be a level. Weight in a distant band can pull a mark far out, and the centre too.", "Densities of states are of both spins, and are converged to about 5%, except beside narrow peaks and in dips. Those at the Fermi level are averaged over about 0.1 eV, so beside a steep edge they take in its tail.", "The rest of the states lies in shells that aren't named, such as most elements' outer s, or in no orbital, as between the atoms. Most metals' empty p shells aren't projected on, so their neighbours' counts and shares take in part of that weight.", "The d shell of Ce is wide enough to take in part of the neighbours' states, so its weight in the filled states and at the Fermi level can be too high.", "These states are calculated without spin–orbit coupling, which would split Ce 4f.", "The remaining notes are on the crystal's structure and ground state.", "r²SCAN leaves the 4f electron of trivalent Ce at the Fermi level, which can make an insulator a metal. A partly filled 4f shell has several states in r²SCAN, and a calculation can end in one that is up to 0.1 eV per atom above the lowest.", "r²SCAN can give a metal moments that are too large, or that the real one lacks, and can choose the wrong order."], "caution": "The crystal's structure or ground state is in some doubt; see the notes after the results.", "structure": {"cell": {"a": 5.503, "c": 3.047}, "sites": [["Ce", "1a", 0, 0, 0], ["Rh", "3g", 0.5, 0, 0.5], ["B", "2c", "1/3", "2/3", 0]], "relaxed_in": "r²SCAN", "starting_structure": "a measured one from the Crystallography Open Database"}, "values": {"filled_shells": {"Ce 5d": {"electrons_per_atom": 2.3, "centre_eV": -2.85, "lower_mark_eV": -6.7, "upper_mark_eV": -0.3}, "Ce 4f": {"electrons_per_atom": 1.1, "centre_eV": -0.77, "lower_mark_eV": -2.9, "upper_mark_eV": -0.2}, "Rh 4d": {"electrons_per_atom": 8.1, "centre_eV": -3.39, "lower_mark_eV": -6.1, "upper_mark_eV": -1.5}, "B 2p": {"electrons_per_atom": 2.3, "centre_eV": -4.3, "lower_mark_eV": -6.5, "upper_mark_eV": -1.2}}, "states_at_the_fermi_level_per_eV_per_atom": 0.5, "mean_states_per_eV_per_atom_in_ranges_from_the_fermi_level": {"−1.5 to 0 eV": 0.48, "−0.3 to 0 eV": 0.67, "0 to 0.3 eV": 0.38, "0 to 1.5 eV": 1.4}, "shares_at_the_fermi_level_percent": {"Rh 4d": 46, "Ce 4f": 20, "B 2p": 17, "Ce 5d": 10, "the rest": 8}, "states_at_the_fermi_level_per_eV_per_atom_of_its_element": {"Ce 5d": 0.29, "Ce 4f": 0.59, "Rh 4d": 0.46, "B 2p": 0.25}}, "ground_state": {"method": "r²SCAN", "program": "our DFT code", "energy_above_hull_meV_per_atom": 0, "magnetic_order": "ferromagnetic", "kind_of_order_is_decided_in_this_method": false}, "notes_on_the_results": {"notes": ["Within 1.5 eV of the Fermi level the density of states, per eV and atom and averaged over about 0.1 eV, is highest (2.66) at +1.20 eV. Within 1.5 eV of the Fermi level it is lowest (0.23) at −0.75 eV.", "The remaining notes are on the crystal's structure and ground state.", "The magnetic order is undecided, since the lowest states are too close to rank with confidence."]}, "run_times": {"this_property": ["Our DFT code, r²SCAN single point with density of states (6 atoms, 768 k-points, 4,312-point k-mesh for the density of states, spin-polarised): 24 s on 16 vCPUs (AMD EPYC)."]}}